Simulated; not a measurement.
{"formula": "Al2SiO5", "space_group": "P-1", "property": "band gap under pressure", "method": {"name": "r²SCAN, from cells of slightly less and more volume with the shape and atoms relaxed, at 0 K", "program": "dft", "known_error": "In our tests of r²SCAN on nine mostly stiff crystals without moments, the gap's dE/d ln V was on average 1.0 eV from the measured one and its dE/dP 7 meV per GPa, though a soft crystal's error per GPa can be many times that."}, "notes": ["The remaining notes are on the crystal's structure and ground state.", "The gap in r²SCAN is typically 20 to 30% too narrow, by our tests."], "values": {"gap_slope_with_pressure_meV_per_GPa": 52.7, "gap_slope_with_log_volume_eV": -10.1, "least_direct_gap_slope_with_log_volume_eV": -10.8, "hydrostatic_bulk_modulus_GPa": 191}, "measured": ["The measured bulk modulus is 193 GPa, by high-pressure x-ray diffraction, on a single crystal (Yang et al., American Mineralogist, 1997).", "Crystals usually soften as they warm, so a modulus that is measured at room temperature tends to lie below the true one at 0 K.", "Measured: bulk modulus 184 GPa (kyanite, 300 K)."], "structure": {"cell": {"a": 5.572, "b": 7.126, "c": 7.851, "alpha": 74, "beta": 89.97, "gamma": 78.88}, "sites": [["Al", "2i", 0.042, 0.3246, 0.296], ["Al", "2i", 0.1405, 0.9004, 0.3864], ["Al", "2i", 0.3357, 0.1115, 0.083], ["Al", "2i", 0.4504, 0.7028, 0.6988], ["Si", "2i", 0.2065, 0.7037, 0.065], ["Si", "2i", 0.3106, 0.2912, 0.6684], ["O", "2i", 0.0344, 0.2911, 0.0533], ["O", "2i", 0.0711, 0.2823, 0.5547], ["O", "2i", 0.1392, 0.8785, 0.6307], ["O", "2i", 0.1669, 0.8914, 0.1524], ["O", "2i", 0.2558, 0.4983, 0.2309], ["O", "2i", 0.2555, 0.501, 0.7249], ["O", "2i", 0.3192, 0.1224, 0.3151], ["O", "2i", 0.3711, 0.1094, 0.8532], ["O", "2i", 0.4353, 0.7167, 0.9354], ["O", "2i", 0.4549, 0.7249, 0.4546]], "relaxed_in": "r²SCAN", "starting_structure": "a measured one from the Crystallography Open Database"}, "ground_state": {"method": "r²SCAN", "program": "dft", "energy_above_hull_meV_per_atom": 0, "band_gap_eV": 6.63, "magnetic_order": "none"}, "notes_on_the_results": {"notes": ["With 2% less and more volume (steps of 0.02 in ln V), and the shape and atoms relaxed, the pressure changes by +3.96 and −3.67 GPa, which is a bulk modulus of 191 GPa. Each 1% of volume changes a by 0.35%, b by 0.34% and c by 0.30%, and the angles too.", "The r²SCAN gap changes by +202 meV when squeezed and by −201 meV when stretched, so dE/d ln V is −10.07 eV and dE/dP is 52.7 meV per GPa.", "The least direct gap changes by +218 meV when squeezed and by −216 meV when stretched, so its dE/d ln V is −10.84 eV and its dE/dP is 56.8 meV per GPa."]}, "run_times": {"this_property": ["r²SCAN relaxation in a fixed cell, 9 runs (32 atoms, 140 k-points): from 27 s (3 steps) to 1.9 min (5 steps) on 16 vCPUs, summing to 11 min.", "r²SCAN single point with band energies, 3 runs (32 atoms, 36 k-points): from 14 s to 17 s (both of those: bands at 84 k-points) on 16 vCPUs (Intel Xeon), summing to 45 s.", "Together these used 3.0 vCPU-hours."]}}